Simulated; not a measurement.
{"formula": "Sc4HfGa5", "space_group": "P4/mmm", "property": "altermagnetism and spin splitting", "method": {"name": "r²SCAN", "program": "dft", "known_error": "Its classing of a given order agreed with a second analysis for all 137 antiferromagnets in our tests, so it is as sure as the calculated order and structure."}, "notes": ["The values leave out spin–orbit coupling."], "caution": "The crystal's structure or ground state is in some doubt; see the notes after the results.", "values": {"is_altermagnet": false, "largest_spin_moment_within_a_sphere_μB": 0.29}, "structure": {"cell": {"a": 3.043, "c": 19.925}, "sites": [["Sc", "2g", 0, 0, 0.1991], ["Sc", "2g", 0, 0, 0.4], ["Hf", "1a", 0, 0, 0], ["Ga", "1d", 0.5, 0.5, 0.5], ["Ga", "2h", 0.5, 0.5, 0.0992], ["Ga", "2h", 0.5, 0.5, 0.2999]], "relaxed_in": "r²SCAN", "starting_structure": "a calculated one from the Alexandria database"}, "ground_state": {"method": "r²SCAN", "program": "dft", "energy_above_hull_meV_per_atom": 72, "magnetic_order": "antiferromagnetic", "kind_of_order_is_decided_in_this_method": false}, "notes_on_the_results": {"notes": ["In the calculated order, spins are parallel out to 3.04 Å, and opposed in all of the Sc2–Sc2 pairs at 3.99 Å and in all of the Sc1–Sc2 pairs at 4.00 Å. An element's sites are numbered as they come in the structure. The real crystal's pattern can be another.", "It isn't an altermagnet, since an inversion takes one spin's atoms to the other's, which makes the two spins' bands the same at every k-point. None of the orders that were searched is one.", "The remaining notes are on the crystal's structure and ground state.", "The magnetic order is undecided, since the lowest states are too close to rank with confidence. DFT often gives a metal weak moments that the real one lacks, so this one's may not be real."]}}